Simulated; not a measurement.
{"property": "binding energies and charge levels of a defect pair", "host": "bixbyite In₂O₃", "formula": "In2O3", "space_group": "Ia-3", "defect": "Ga on a site of In next to W on a site of In", "symbol": "Ga_In–W_In", "method": "The defects' values and the gaps are calculated by DFT, and not measured. The main ones are the hybrid HSE06's, with PBE0's and r²SCAN's beside them where those were obtained. The program is the DFT code, a plane-wave PAW code, at 420 eV, with one mean-value k-point in each supercell. In every functional the cell is held at r²SCAN's lattice, and the host's sites and the distances between them are r²SCAN's. At each charge r²SCAN relaxed many starts in the small cell (sites, bonds made or broken, spins and random moves), and the best of those in the main cell. HSE06 then relaxed the best few at the charges that might be stable, with further starts where a carrier might settle on one atom. PBE0, whose gap is wider, relaxed HSE06's lowest states again. Charged cells have Kumagai and Oba's correction (Phys. Rev. B 89, 195205), by our own code, with the static permittivity. Band edges are the perfect crystal's in the same functional, a hybrid's from a coarse mesh plus r²SCAN's change to a fine one, and they aren't shifted to the measured gap. As a check of the size, r²SCAN's lowest structures were relaxed again in the large cell. There is no spin–orbit coupling, dispersion term or vibrational energy. Each run's spin is collinear and fixed. Open shells with no net spin were tried only on dangling bonds in a covalent crystal, or where some moments had turned over by themselves. Holes on separate anions were mostly tried only with parallel spins, so their net spin is undecided.", "known_error": "Against 60 measured levels of pairs, most of them in Si and none a deep one in an oxide, this method's HSE06 missed by 0.09 eV on average and by at most 0.42, so close levels or spins may be in the wrong order, and 14 of the 60 came out metastable or at or beyond a band's edge. Against 18 measured binding energies HSE06 missed by 0.21 eV on average and by at most 0.74, nearly always binding too strongly. Other functionals' values weren't checked against measurements. Levels in wide-gap oxides and nitrides are probably less sure, since they move with the share of exact exchange. The large cell moved about 95% of r²SCAN's levels and bindings by 0.09 eV or less, though it tends to move a layered host's further. Searching 61 defects again, with three times the random moves, found a lower state in HSE06 for 5 of them, by 0.2 to 0.5 eV, and at 7 of 183 stable charges.", "definitions": "The two parts are nearest neighbours of their kinds of site, and an interstitial lies beside its partner or on an atom beside it. A binding energy is the separate parts' energy less the pair's, so it's positive where they attract. At a fixed charge the parts share it in the cheapest way that their counted states allow, which may leave a hole (h⁺) or an electron (e⁻) to the crystal. At a given Fermi level each has its own stable charge, and electrons come and go at that level. A neutral defect is the lowest of its neutral state and its charged ones with their carriers given to the crystal, at the band's edge or self-trapped. Each charge has the lowest sites, shape and spin that were found for it, so a level may join states on unlike sites. Levels are thermodynamic. Stable charges, structures and unlabelled values are HSE06's. A level at or just beyond an edge is of a localised state, and may lie inside the real gap, above all where HSE06's is too narrow. Another functional's values are for the same charges, from its own valence band, and may lie outside its own gap. They're left out where no such state was obtained in it, or its lowest isn't counted. A state isn't counted if a carrier has over 30% of its weight spread on the far half of the atoms, so shallow, hydrogen-like levels are missing, and such a donor or acceptor shows as charged across the gap. Nor is one in which the host breaks down at an extreme charge, by joining its anions with more holes than the parts bring or by further atoms leaving their sites, though most that have a milder charge's shape do count, as do most pairs with v_O at +2. Such states weren't searched in full. A state's energy is its cell's less the perfect cell's, with its electrons exchanged at the valence band's top and no reservoir for its atoms. Its nearest atoms are in Å from its middle. An atom's moment is the spin in its share of the cell, which can be a neighbour's dangling bond's. A small v is a vacancy.", "band_gap_eV": {"HSE06": 2.6, "PBE0": 3.3, "r2SCAN": 1.66}, "binding_energies": {"at_fixed_charge": [{"reaction": "Ga_In(0) + W_In(+3) → Ga_In–W_In(+3)", "binding_eV": {"HSE06": 0.21, "PBE0": 0.22, "r2SCAN": 0.2, "r2SCAN_in_the_large_cell": 0.19}}], "by_fermi_level_in_HSE06": [{"fermi_level": "the host's own trapped hole's", "reaction": "Ga_In(+1) + W_In(+3) + e⁻ → Ga_In–W_In(+3)", "binding_eV": {"HSE06": 0.09}}, {"fermi_level": "mid-gap", "reaction": "Ga_In(0) + W_In(+3) → Ga_In–W_In(+3)", "binding_eV": {"HSE06": 0.21}}, {"fermi_level": "the conduction band's bottom", "reaction": "Ga_In(0) + W_In(+3) → Ga_In–W_In(+3)", "binding_eV": {"HSE06": 0.21}}], "between_neutral_defects_in_HSE06": {"binding_eV": {"HSE06": 0.21}, "with_their_carriers_in_the_crystal": ["Ga_In–W_In(+3)", "W_In(+3)"]}, "further_apart_in_r2SCAN": {"charge": 3, "about": "Some pairings beyond nearest neighbours, on the nearest pair's kinds of site, each relaxed once at its spin, with no search. A negative energy means that it's bound more strongly.", "pairings": [{"sites_apart_Å": 5.08, "energy_above_the_nearest_pair_eV": {"r2SCAN": 0.32}}, {"sites_apart_Å": 5.08, "energy_above_the_nearest_pair_eV": {"r2SCAN": 0.43}}, {"sites_apart_Å": 5.13, "energy_above_the_nearest_pair_eV": {"r2SCAN": 0.32}}, {"sites_apart_Å": 5.13, "energy_above_the_nearest_pair_eV": {"r2SCAN": 0.33}}]}}, "stable_charges_in_HSE06": [3], "charge_transition_levels": [], "parts_alone": {"Ga_In": {"stable_charges_in_HSE06": [1, 0], "charge_transition_levels": [{"transition": "(+1/0)", "above_valence_band_eV": {"HSE06": 0.24, "PBE0": 0.62}, "below_conduction_band_in_HSE06_eV": 2.36}]}, "W_In": {"stable_charges_in_HSE06": [3], "charge_transition_levels": [], "levels_at_or_just_beyond_an_edge_in_HSE06": [{"transition": "(+3/+2)", "above_valence_band_eV": {"HSE06": 2.62, "PBE0": 3.0, "r2SCAN": 1.94}, "below_conduction_band_in_HSE06_eV": -0.01, "below_conduction_band_in_PBE0_eV": 0.31}]}}, "states": [{"method": "HSE06", "charge": 3, "stable_for_fermi_levels_eV": [0.0, 2.6], "net_spin_μB": 0, "structure": "One Ga lies on a 6-fold site of In, with 5 O at 1.89 to 2.07 Å. One W lies on a 6-fold site of In, with 6 O at 1.83 to 2.12 Å. Those two atoms are 3.51 Å apart.", "energy_eV": {"HSE06": -2974.134}, "of_which_Kumagai_Oba_correction_eV": 1.124, "nearest_atoms": ["Ga -1.17 1.30 0.12", "W 1.17 -1.30 -0.12", "O 0.68 -0.26 1.31", "O 2.51 -0.47 -1.11", "O 2.56 -2.19 0.76", "O 0.55 -2.44 -1.49", "O -1.96 2.25 -1.31", "O 0.21 2.49 0.88", "O -2.19 -0.23 0.88", "O -0.07 0.08 -1.11", "O -2.43 2.38 1.36", "O -0.02 -2.68 0.96"], "next_state_found": {"method": "HSE06", "higher_by_eV": {"HSE06": 0.06}, "net_spin_μB": 0, "structure": "One Ga lies on a 6-fold site of In, with 5 O at 1.89 to 2.14 Å. One W lies on a 6-fold site of In, with 6 O at 1.81 to 2.15 Å. Those two atoms are 3.51 Å apart."}}], "search": {"charges_tried": [1, 2, 3, 4], "r2SCAN_relaxations_in_the_small_cell": 188, "r2SCAN_relaxations_in_the_main_cell": 8, "HSE06_relaxations": 3}, "host_crystal": {"lattice": "relaxed in r²SCAN", "primitive_cell_Å": ["5.0785 5.0785 5.0785", "5.0785 -5.0785 -5.0785", "-5.0785 5.0785 -5.0785"], "atoms_Å": ["In 0.0000 0.0000 0.0000", "In 0.0000 5.0785 0.0000", "In 0.0000 0.0000 -5.0785", "In 5.0785 0.0000 0.0000", "In -2.1945 5.0785 -2.5393", "In 7.2731 0.0000 -2.5393", "In 2.1945 0.0000 -2.5393", "In 2.8840 5.0785 -2.5393", "In 2.5393 2.8840 0.0000", "In 2.5393 2.1945 -5.0785", "In 7.6178 2.1945 0.0000", "In -2.5393 2.8840 -5.0785", "In 0.0000 2.5393 -7.2731", "In 5.0785 2.5393 2.1945", "In 5.0785 2.5393 -2.8840", "In 0.0000 2.5393 -2.1945", "O 0.9685 1.4232 -3.7361", "O 4.1100 3.6553 -1.3424", "O -0.9685 3.6553 -3.7361", "O 6.0471 1.4232 -1.3424", "O 0.9685 8.7339 -1.3424", "O 4.1100 -3.6553 -3.7361", "O -0.9685 6.5017 -1.3424", "O 6.0471 -1.4232 -3.7361", "O 1.3424 6.0471 -3.6553", "O 3.7361 -0.9685 -1.4232", "O 1.3424 4.1100 -1.4232", "O 3.7361 0.9685 -3.6553", "O 3.7361 6.0471 3.6553", "O 1.3424 -0.9685 -8.7339", "O 3.7361 4.1100 1.4232", "O 1.3424 0.9685 -6.5017", "O 1.4232 6.4210 0.9685", "O 3.6553 -1.3424 -6.0471", "O 3.6553 6.4210 -0.9685", "O 1.4232 -1.3424 -4.1100", "O 3.6553 3.7361 -4.1100", "O 1.4232 1.3424 -0.9685", "O 1.4232 3.7361 -6.0471", "O 3.6553 1.3424 0.9685"], "static_permittivity_in_r2SCAN_xx_yy_zz": [10.5, 10.5, 10.5], "supercells": {"small": {"atoms": 80, "nearest_image_Å": 10.2}, "main": {"atoms": 160, "nearest_image_Å": 14.4, "matrix": [[-1, 1, 0], [-1, -1, -2], [-1, -2, -1]], "k_point": [-0.02, 0.52, -0.25]}, "large": {"atoms": 320, "nearest_image_Å": 17.6}}}, "notes_on_the_results": {"notes_with_values_in_HSE06_unless_they_name_another_method": ["In HSE06 the host traps a hole by itself, 0.11 eV from the band's edge, so a further one that a defect holds no more than 0.05 eV deeper isn't counted."]}, "run_times": ["search of many r²SCAN relaxations, four at a time, in the small cell, 7 runs (80 atoms): 830 to 3,166 s each on 16 vCPUs (AMD EPYC).", "r²SCAN relaxation, in the main cell, 13 runs: 64 to 205 s each on 8 vCPUs (AMD EPYC).", "HSE06 band edges, in the primitive cell (40 atoms): 15 s on 32 vCPUs (AMD EPYC).", "r²SCAN band edges, in the primitive cell, 2 runs (40 atoms): 7 to 12 s each on 32 vCPUs (AMD EPYC).", "HSE06 relaxation, in the main cell, 4 runs: 6 to 8 s each on one H100.", "r²SCAN relaxation, in the large cell: 54 s on 32 vCPUs (AMD EPYC).", "r²SCAN relaxation, in the large cell: 7 s on one H100.", "PBE0 relaxation, in the main cell, 2 runs: 6 to 7 s each on one H100.", "PBE0 band edges, in the primitive cell (40 atoms): 12 s on 32 vCPUs (AMD EPYC)."]}